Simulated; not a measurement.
{"formula": "TiTa3Ge2C2", "space_group": "P3m1", "property": "Bader charges", "method": {"name": "r²SCAN, with Bader's analysis of the density", "program": "our DFT code", "known_error": "In our tests on over 100 crystals, our DFT code's and VASP's mean charges of an element differed by 0.01 e in the median, and by about 0.3 e at most, in perchlorates, where our DFT code's match a calculation with all the electrons."}, "notes": ["A Bader charge is not an oxidation state: in a salt it's usually smaller, and in an alloy it also counts how the atoms share the space.", "Our own script averages the atoms' charges, and gives any maximum of the density on a bond between two like atoms of a non-metal or metalloid to those atoms.", "Electrons between the atoms, as in an electride, count as an atom's unless the density has a maximum there.", "The values leave out spin–orbit coupling."], "values": {"mean_charges_e": {"Ti": 1.53, "Ta": 1.48, "Ge": -0.98, "C": -2.01}, "mean_basin_volumes_Å3": {"Ti": 9.3, "Ta": 12.9, "Ge": 19.8, "C": 11.8}}, "structure": {"cell": {"a": 3.197, "c": 12.595}, "sites": [["Ti", "1a", 0, 0, 0], ["Ta", "1a", 0, 0, 0.3164], ["Ta", "1b", "1/3", "2/3", 0.503], ["Ta", "1b", "1/3", "2/3", 0.8166], ["Ge", "1a", 0, 0, 0.6596], ["Ge", "1b", "1/3", "2/3", 0.1561], ["C", "1c", "2/3", "1/3", 0.4093], ["C", "1c", "2/3", "1/3", 0.9114]], "relaxed_in": "r²SCAN", "starting_structure": "a calculated one from the Open Quantum Materials Database"}, "ground_state": {"method": "r²SCAN", "program": "our DFT code", "energy_above_hull_meV_per_atom": 10, "magnetic_order": "none"}, "run_times": {"this_property": ["Our DFT code, r²SCAN single point with Bader charges (8 atoms, 972 k-points): 31 s on 4 vCPUs (AMD EPYC)."]}}